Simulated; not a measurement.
{"material": "amorphous Sb₂₂As₂₀S₃₂Se₂₆", "family": "infrared chalcogenide glasses", "design": {"base": "S", "second": "As", "second_percent": 20, "third": "Se", "third_percent": 26, "fourth": "Sb", "fourth_percent": 22}, "nominal_atomic_percent": {"As": 20.0, "S": 32.0, "Sb": 22.0, "Se": 26.0}, "method": "One cell of this glass, which learned potentials quenched from the melt and DFT then relaxed. One cell's values scatter about the glass's. The melts were cooled under a load, which was chosen to bring six trial glasses near their measured densities. So fast a quench leaves more disorder than a real glass has, and the composition may really crystallise or unmix. VASP then calculated the cells in r²SCAN+rVV10 at one k-point, without spin. A learned potential proposes how the ions follow a strain or a field, and directions in which it slides are pinned. That can leave one cell's modulus a fifth too high. The moduli are Voigt's averages, an upper bound. Neighbours are counted within 0.4 Å of the sum of their covalent radii but not across four-membered rings, and their means are over the atoms. The mean bond length averages each kind of bond's median. The formation energy is from the elements' crystals and molecules, with no correction. The electrons' responses are plain r²SCAN's. The spectrum is of independent electrons on a finer mesh, with the empty bands raised by HSE06's shift. Tauc's line is fitted where α is 100,000 to 400,000 per cm. The index is at 1550 nm, from that spectrum alone. The index leaves out the defects' absorption, below the Tauc gap or under 0.25 eV in r²SCAN. A nearly gapless cell's index can be a fifth from the others'.", "check_against_measurements": {"summary": "Against measurements on chalcogenide films and glasses, this method's mean error, and its root-mean-square error in a change, were: density 3% low and 4% (32 cases, and 1 with no value); Young's modulus 14% low and 20% (32 cases); index 7% high and 11% (18 cases); dielectric constant κ 4% high and 24% (8 cases, and 2 with no value); Tauc gap 22% low and 29% (27 cases). Over amorphous materials of all sorts, they were 1% high and 2% for 50 bond lengths, and 1% high and 13% for 53 coordination numbers. Between like materials the Tauc gap did no better than predicting no change. There were too few cases to judge dielectric constant κ. No formation energy or thermal conductivity was compared.", "properties": {"density": {"bar": "met", "least_change_taken_as_resolved": "10%"}, "Young's modulus": {"bar": "missed, with an error in a change of 20%, against a bar of 13% and 44% for predicting no change", "least_change_taken_as_resolved": "22%"}, "refractive index": {"bar": "missed, with an error in a change of 11%, against a bar of 3.5% and 22% for predicting no change", "least_change_taken_as_resolved": "13%"}, "mean bond length": {"bar": "missed, with an error in a change of 2.7% among films, against a bar of 2% and 22% for predicting no change", "least_change_taken_as_resolved": "4%"}, "mean coordination number": {"bar": "missed, with an error in a change of 13% (15% among films), against a bar of 10% and 69% for predicting no change", "least_change_taken_as_resolved": "17%"}}, "failed": {"Tauc gap, between like materials": "an error in a change of 29%, against a bar of 9% and 24% for predicting no change"}}, "atoms_in_the_cell": {"As": 20, "S": 32, "Sb": 22, "Se": 26}, "density_g_per_cm3": 4.293, "youngs_modulus_gpa": 18.601, "mean_coordination": 2.42, "mean_bond_length_angstrom": 2.467, "formation_energy_ev_per_atom": -0.132, "static_dielectric_constant": 24.509, "refractive_index": 2.909, "tauc_gap_ev": 1.677, "bulk_modulus_gpa": 15.611, "shear_modulus_gpa": 7.147, "electronic_dielectric_constant": 10.198, "hse06_gap_between_levels_at_gamma_ev": 0.782, "failures": [], "structure_from_the_learned_potential": {"cubic_cell_side_angstrom": 14.169, "positions_angstrom": {"As": [[6.322, 3.563, 10.638], [0.287, 4.34, 2.076], [10.62, 12.535, 3.978], [13.724, 7.57, 9.697], [7.441, 0.701, 3.353], [13.644, 10.081, 6.662], [7.186, 13.721, 11.64], [10.452, 1.212, 4.998], [1.969, 8.987, 11.994], [1.05, 4.101, 6.247], [13.452, 9.498, 4.267], [6.092, 10.161, 11.139], [1.29, 12.566, 12.637], [5.834, 12.981, 3.461], [4.001, 4.16, 8.208], [9.413, 6.607, 6.517], [5.042, 6.202, 5.161], [11.408, 4.903, 3.791], [12.005, 4.462, 6.179], [6.513, 8.499, 7.85]], "S": [[1.48, 6.083, 7.252], [10.604, 13.928, 9.133], [10.224, 6.714, 4.314], [6.346, 5.87, 10.345], [0.795, 2.17, 1.974], [2.247, 2.822, 7.716], [4.545, 11.716, 11.74], [1.81, 13.166, 5.85], [13.84, 7.261, 4.316], [10.352, 10.323, 2.901], [3.574, 10.993, 1.1], [0.704, 13.205, 0.601], [8.655, 8.479, 10.318], [4.913, 6.689, 2.954], [13.294, 12.924, 12.105], [5.714, 2.166, 3.36], [14.16, 0.559, 8.985], [7.15, 5.443, 4.984], [1.587, 11.726, 9.626], [10.676, 11.933, 6.093], [7.826, 0.635, 1.131], [0.819, 3.696, 11.616], [4.435, 0.078, 0.373], [4.118, 3.28, 10.31], [0.647, 8.756, 13.835], [12.365, 5.882, 10.643], [11.72, 2.421, 11.44], [1.565, 7.01, 10.904], [9.247, 5.567, 12.489], [9.156, 0.573, 12.258], [9.897, 4.455, 6.949], [10.952, 10.902, 13.579]], "Sb": [[2.855, 13.196, 1.948], [13.516, 12.782, 6.206], [14.116, 5.695, 12.775], [2.322, 14.078, 9.378], [13.385, 12.408, 9.708], [6.968, 5.77, 13.459], [9.75, 2.14, 0.737], [1.996, 7.21, 5.136], [2.954, 11.142, 5.213], [13.66, 1.569, 14.096], [12.337, 10.132, 1.328], [9.678, 1.775, 10.173], [8.659, 11.235, 1.23], [13.251, 3.552, 9.91], [10.29, 8.523, 13.11], [7.44, 7.015, 3.074], [5.417, 12.073, 14.031], [4.43, 1.587, 5.385], [2.444, 7.779, 1.073], [8.588, 13.325, 7.802], [8.809, 6.036, 10.095], [10.124, 9.645, 8.654]], "Se": [[12.988, 12.798, 3.638], [5.307, 8.591, 5.77], [3.936, 7.994, 13.127], [5.185, 10.248, 8.904], [2.046, 5.164, 0.49], [8.141, 11.549, 11.174], [5.818, 2.996, 7.08], [1.769, 9.491, 6.921], [6.16, 3.35, 13.035], [8.676, 1.476, 6.578], [5.624, 13.42, 5.843], [11.554, 0.359, 1.015], [12.42, 2.113, 6.016], [7.18, 11.023, 3.493], [8.048, 5.035, 1.537], [6.772, 0.409, 9.438], [12.591, 4.072, 0.343], [2.36, 4.423, 4.268], [11.684, 7.64, 0.996], [8.249, 9.814, 6.836], [7.955, 8.931, 0.237], [12.92, 9.34, 10.971], [9.711, 3.076, 3.536], [2.378, 0.438, 11.916], [11.357, 7.661, 7.552], [1.377, 10.239, 3.317]]}}, "structure_relaxed_by_dft": {"cubic_cell_side_angstrom": 14.106, "positions_angstrom": {"As": [[6.348, 3.502, 10.84], [0.508, 4.012, 2.546], [10.563, 12.45, 3.9], [13.739, 7.505, 9.831], [7.336, 0.656, 3.344], [13.572, 10.237, 6.656], [7.077, 13.656, 11.388], [10.498, 1.196, 4.74], [1.984, 8.883, 12.205], [1.182, 4.184, 6.209], [13.399, 9.599, 4.255], [6.054, 10.069, 11.031], [1.128, 12.418, 12.447], [5.579, 12.833, 3.476], [4.086, 4.144, 8.349], [9.42, 6.556, 6.63], [5.043, 6.128, 4.808], [11.343, 5.164, 3.711], [12.086, 4.594, 5.944], [6.454, 8.361, 7.7]], "S": [[1.757, 6.135, 7.161], [10.61, 13.797, 9.116], [10.256, 6.981, 4.425], [6.343, 5.765, 10.377], [0.852, 1.868, 2.014], [2.271, 2.893, 7.774], [4.477, 11.6, 11.585], [1.856, 13.291, 5.739], [13.801, 7.376, 4.375], [10.229, 10.258, 2.885], [3.476, 10.91, 0.963], [0.525, 12.998, 0.473], [8.535, 8.376, 10.11], [5.14, 6.722, 2.644], [13.095, 12.89, 11.888], [5.617, 2.147, 3.409], [14.082, 0.399, 8.744], [7.187, 5.547, 4.934], [1.531, 11.54, 9.588], [10.757, 11.824, 6.012], [7.62, 0.57, 1.113], [0.744, 3.63, 11.774], [4.278, 0.069, 0.355], [4.172, 3.097, 10.375], [0.69, 8.606, 14.041], [12.266, 5.917, 10.83], [11.547, 2.449, 11.44], [1.573, 6.978, 10.996], [9.256, 5.629, 12.482], [8.952, 0.617, 12.081], [9.969, 4.44, 6.881], [10.871, 10.94, 13.567]], "Sb": [[2.632, 13.072, 1.846], [13.492, 12.907, 6.023], [13.95, 5.53, 13.125], [2.295, 13.872, 9.25], [13.244, 12.212, 9.547], [7.017, 5.841, 13.554], [9.513, 2.161, 0.827], [2.021, 7.606, 5.173], [3.16, 11.352, 5.098], [13.456, 1.602, 14.093], [12.257, 10.063, 1.311], [9.632, 1.764, 10.007], [8.571, 11.253, 1.223], [13.13, 3.667, 10.041], [10.172, 8.576, 12.983], [7.707, 7.206, 3.132], [5.309, 12.046, 13.903], [4.412, 1.571, 5.471], [2.538, 7.613, 1.323], [8.672, 13.198, 7.666], [8.811, 5.924, 10.061], [10.058, 9.592, 8.542]], "Se": [[12.936, 12.702, 3.428], [5.139, 8.518, 5.671], [3.943, 7.77, 13.255], [5.147, 10.096, 8.782], [2.007, 4.986, 0.784], [8.097, 11.487, 10.988], [5.853, 3.105, 7.022], [1.764, 9.581, 6.981], [6.144, 3.404, 13.244], [8.805, 1.408, 6.449], [5.634, 13.307, 5.883], [11.343, 0.373, 1.027], [12.551, 2.285, 5.387], [6.952, 10.886, 3.384], [8.421, 5.274, 1.56], [6.807, 0.451, 9.18], [12.397, 3.994, 0.54], [2.494, 4.147, 4.16], [11.49, 7.589, 0.915], [8.203, 9.68, 6.668], [7.825, 8.987, 0.19], [12.984, 9.356, 11.056], [9.258, 2.821, 3.451], [2.253, 0.358, 11.783], [11.393, 7.597, 7.622], [1.469, 10.253, 3.351]]}}, "run_times": ["melt and quench on a learned NEP in LAMMPS, and an anneal on PET-MAD-S 1.6, 6 runs (100 atoms): 773 to 1,222 s each on 4 vCPUs (AMD EPYC, Intel Xeon).", "r²SCAN+rVV10 relaxation in VASP, 6 runs (100 atoms): 381 to 1,585 s each on 16 vCPUs (AMD EPYC, Intel Xeon).", "r²SCAN response to a field in VASP, 4 runs (100 atoms): 1,327 to 2,372 s each on 16 vCPUs (AMD EPYC).", "r²SCAN+rVV10 force constants in VASP, 4 runs (100 atoms): 417 to 1,131 s each on 16 vCPUs (AMD EPYC, Intel Xeon).", "r²SCAN+rVV10 elastic constants in VASP, 6 runs (100 atoms): 644 to 1,311 s each on 16 vCPUs (AMD EPYC).", "HSE06 levels in VASP, 4 runs (100 atoms): 159 to 230 s each on 16 vCPUs (AMD EPYC).", "r²SCAN optical spectrum in VASP, 4 runs (100 atoms): 390 to 714 s each on 16 vCPUs (AMD EPYC, Intel Xeon)."]}